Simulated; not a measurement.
{"material": "amorphous SiO₂/largely crystalline HfO₂ with an oxide layer of 75% Li and 25% Y", "family": "dipole layers between amorphous silica and largely crystalline hafnia", "design": {"dopant": "Y", "codopant": "Li", "share": 75}, "added_cations_1e14_per_cm2": {"Li": 5.44, "Y": 1.81}, "method": "Learned potentials made this structure. NEP89 quenched the two films, and PET-MAD relaxed them, and then, with every mass set to 25 u, melted the middle of the stack at 5000 K, held it at 3200 K for 4.5 ps, cooled it to 1400 K in 9 ps and then to 100 K, and relaxed it. r²SCAN at 500 eV (PAW, Γ point, dipole correction) then relaxed it for up to 12 steps, towards 0.12 eV/Å. Atoms tagged 0 stayed where the potentials put them, and those tagged 2 moved as one body. The undoped stacks' and crystalline oxides' values were calculated beforehand in the DFT code, with the same PAW files. A threshold shift is the vacuum step of a blank, which is the same stack with a layer of HfO₂, less this stack's.", "check_against_measurements": "This method missed its check: for six elements, differences between mean shifts were 0.32 V off, where 0.25 was allowed and predicting no change gives 0.44. That supports a large change's direction, and not its size. The other quantities are unchecked. No measured shift was compared for Li. Measured with Y alone, in other stacks: −0.14 V for 0.1 nm of its oxide, and −0.22 V for 0.7 nm (Zheng et al., IEEE Transactions on Electron Devices, 2022).", "limits": "There is no silicon channel, gate metal or fixed charge, and the layer was put at the interface by hand. The potentials have no explicit long-range electrostatics. PET-MAD's energies favour large dipoles more than r²SCAN's do, so it probably exaggerates differences between layers. The slab's free faces can set its gap. The melt's height is fixed by an assumed volume for each oxide, which the added thickness mostly repeats.", "note": "This is one small glass. Its step scatters from glass to glass by 0.6 to 1.2 V, depending on the layer, so only the mean of many is a prediction. A state's shares are as the DFT code divides it among the atoms, and another division would give other shares.", "zero_of_the_shifts": "The blank only adds HfO₂ to HfO₂, which should shift nothing, yet its vacuum step lies 0.26 ± 0.05 V from that of the stack with no layer, for an unknown cause. So the zero of these shifts is unsure by about that much, and those from the blank were mostly more negative than the measured ones.", "threshold_shift_of_all_cells_V": {"mean": -0.751, "standard_error": 0.082, "cells": 127, "mean_from_the_stack_with_no_layer": -0.49}, "r2SCAN": {"vacuum_step_hafnia_less_silica_eV": -1.032, "slab_gap_eV": 4.246, "highest_filled_state_shares": {"Si": 0.01, "O": 0.94, "Hf": 0.05, "Li": 0.0, "Y": 0.0}, "lowest_empty_state_shares": {"Si": 0.0, "O": 0.4, "Hf": 0.6, "Li": 0.0, "Y": 0.0}, "threshold_shift_V": -1.051, "largest_force_left_eV_per_angstrom": 0.104, "dopants": {"Li": {"effective_coordination_number": 3.2, "oxygen_bond_angstrom": 1.946, "share_of_its_oxygens_on_Si": 0.78, "share_of_its_oxygens_on_Hf": 0.33}, "Y": {"effective_coordination_number": 4.62, "oxygen_bond_angstrom": 2.222, "share_of_its_oxygens_on_Si": 0.7, "share_of_its_oxygens_on_Hf": 0.4}}, "Si_O_Si_bridges": 39, "oxygens_on_one_Si": 18, "O_O_bonds": 0}, "structure_from_the_learned_potentials": {"cell_angstrom": [10.5, 10.5, 28.0], "elements": "Si Si Si O O Si O Si O O O O O Si O Si O Si O O O Si O O Si O O O O O Si Si Si O Si Si O Si O O O O Si O Si O O O O O Si Si O O O Si Si O O O Si O O Si O O O O O O O O Hf O O O Hf O O O O O O O O O O O Hf Hf O O O O Hf O Hf Hf Hf Hf Hf O O O O Hf O Hf O Hf Hf O O O O Hf O O Hf O Hf Hf Hf O O Hf Hf O Hf Hf O O O O Hf O O O O O O O O O O Li Y O Li O Li O O Li Y Li Li O", "tags": "10000010011110101010001000001111110011000001101000111111111011110110100012221221221222211111122111212121121212221121112221122111221221211122122111111111111111", "positions_angstrom": [[3.637, 6.318, 11.988], [4.351, 6.326, 8.882], [2.448, 8.462, 8.033], [2.838, 4.144, 6.193], [7.627, 9.33, 5.335], [5.653, 1.527, 7.782], [5.142, 0.809, 9.131], [7.677, 0.293, 6.03], [6.146, 0.677, 6.463], [2.85, 0.824, 15.632], [8.08, 9.97, 11.538], [3.684, 6.29, 10.355], [3.448, 7.826, 12.514], [7.079, 5.138, 6.135], [0.041, 0.128, 11.581], [1.261, 4.443, 6.443], [2.513, 5.504, 12.803], [0.442, 7.311, 6.384], [5.178, 9.494, 13.483], [1.574, 8.473, 6.65], [0.241, 3.421, 5.642], [9.214, 2.897, 5.958], [0.508, 6.225, 10.141], [8.537, 1.519, 5.299], [8.112, 7.9, 5.965], [5.745, 7.101, 8.723], [7.882, 7.853, 7.586], [10.353, 6.924, 7.834], [1.353, 3.658, 10.583], [0.835, 1.305, 14.17], [0.137, 7.572, 9.324], [9.358, 10.159, 10.595], [8.362, 5.292, 11.087], [9.393, 4.373, 10.197], [7.291, 6.694, 8.575], [4.309, 4.074, 6.871], [8.201, 9.855, 16.755], [3.845, 8.03, 18.07], [3.362, 9.729, 8.381], [4.557, 2.524, 7.184], [8.149, 4.062, 5.574], [8.451, 0.153, 7.447], [8.473, 1.536, 8.316], [9.563, 8.671, 9.876], [3.696, 0.165, 9.67], [7.405, 5.312, 7.727], [1.469, 8.466, 9.304], [3.285, 7.091, 7.947], [7.002, 2.208, 8.386], [9.685, 7.836, 5.531], [3.911, 9.37, 12.514], [0.192, 2.538, 15.111], [7.891, 6.502, 10.046], [5.14, 5.731, 12.337], [3.692, 4.296, 15.27], [2.443, 0.98, 14.116], [5.621, 4.216, 11.972], [9.154, 1.033, 9.676], [3.135, 2.356, 13.52], [4.376, 4.826, 8.306], [4.3, 3.074, 14.433], [8.637, 6.181, 12.42], [7.256, 0.708, 14.118], [0.471, 4.626, 9.679], [0.984, 4.418, 8.062], [2.649, 1.281, 9.957], [4.181, 9.818, 10.981], [9.368, 2.627, 7.556], [2.676, 10.236, 13.139], [7.318, 6.586, 5.401], [1.026, 5.926, 5.805], [5.529, 4.662, 5.946], [9.198, 1.05, 17.378], [3.84, 6.33, 20.879], [6.328, 1.084, 22.638], [3.841, 9.83, 20.88], [6.686, 9.884, 18.505], [6.37, 6.331, 20.681], [1.123, 6.326, 20.702], [1.232, 6.692, 16.685], [6.327, 4.582, 22.635], [3.528, 1.077, 22.699], [5.266, 0.851, 18.983], [8.768, 8.078, 22.701], [1.082, 4.577, 22.658], [6.328, 8.087, 22.631], [9.097, 2.824, 20.887], [4.776, 2.851, 17.541], [9.365, 8.189, 17.262], [4.215, 0.977, 17.096], [3.297, 9.442, 17.459], [7.729, 4.46, 14.667], [7.629, 7.917, 18.347], [6.37, 9.837, 20.677], [2.379, 6.328, 22.282], [4.46, 6.705, 17.363], [1.533, 9.88, 18.573], [6.262, 6.289, 18.515], [10.215, 1.075, 21.181], [7.173, 2.582, 14.943], [7.62, 9.829, 22.266], [7.322, 4.784, 17.957], [1.124, 9.829, 20.701], [5.155, 4.682, 19.153], [4.797, 3.349, 10.951], [2.379, 2.826, 22.281], [0.169, 9.871, 17.112], [10.212, 4.575, 21.184], [10.43, 7.938, 18.967], [7.62, 6.328, 22.268], [2.379, 9.828, 22.282], [9.097, 9.826, 20.885], [2.363, 4.482, 18.082], [9.232, 6.808, 15.905], [6.372, 2.827, 20.679], [1.284, 2.899, 18.596], [2.509, 7.804, 18.976], [7.892, 0.946, 18.876], [7.62, 2.825, 22.267], [3.528, 8.078, 22.698], [4.959, 4.58, 21.162], [6.556, 9.371, 14.874], [1.264, 6.135, 18.555], [1.124, 2.822, 20.699], [3.843, 2.829, 20.882], [7.996, 6.417, 14.459], [6.428, 3.026, 18.529], [5.694, 10.073, 16.682], [4.958, 8.082, 21.16], [4.96, 1.08, 21.161], [5.589, 3.438, 13.445], [1.083, 8.079, 22.658], [8.766, 4.575, 22.699], [0.007, 4.534, 19.065], [10.213, 8.078, 21.184], [2.497, 1.201, 18.395], [7.549, 2.326, 16.882], [0.003, 1.121, 19.021], [1.084, 1.079, 22.658], [8.77, 1.074, 22.7], [9.197, 1.921, 14.99], [9.098, 6.327, 20.889], [3.526, 4.579, 22.696], [6.446, 7.371, 15.187], [5.154, 8.315, 19.047], [3.135, 3.07, 10.159], [1.976, 5.539, 14.991], [0.645, 3.929, 14.493], [5.991, 2.015, 10.426], [0.354, 2.449, 16.754], [1.632, 3.903, 12.429], [8.305, 8.654, 13.942], [5.153, 1.997, 15.303], [8.021, 8.111, 11.908], [9.23, 0.058, 13.414], [4.059, 4.58, 17.333], [0.982, 1.577, 10.588], [7.172, 4.236, 11.453]]}, "structure_after_r2SCAN": {"cell_angstrom": [10.5, 10.5, 28.0], "elements": "Si Si Si O O Si O Si O O O O O Si O Si O Si O O O Si O O Si O O O O O Si Si Si O Si Si O Si O O O O Si O Si O O O O O Si Si O O O Si Si O O O Si O O Si O O O O O O O O Hf O O O Hf O O O O O O O O O O O Hf Hf O O O O Hf O Hf Hf Hf Hf Hf O O O O Hf O Hf O Hf Hf O O O O Hf O O Hf O Hf Hf Hf O O Hf Hf O Hf Hf O O O O Hf O O O O O O O O O O Li Y O Li O Li O O Li Y Li Li O", "tags": "10000010011110101010001000001111110011000001101000111111111011110110100012221221221222211111122111212121121212221121112221122111221221211122122111111111111111", "positions_angstrom": [[3.928, 6.16, 12.009], [4.351, 6.326, 8.882], [2.448, 8.462, 8.033], [2.838, 4.144, 6.193], [7.627, 9.33, 5.335], [5.653, 1.527, 7.782], [5.202, 0.739, 9.106], [7.677, 0.293, 6.03], [6.146, 0.677, 6.463], [3.272, 0.509, 15.635], [8.262, 9.92, 11.608], [3.773, 6.222, 10.385], [3.916, 7.653, 12.572], [7.079, 5.138, 6.135], [0.225, 0.088, 11.418], [1.261, 4.443, 6.443], [2.833, 5.389, 12.893], [0.442, 7.311, 6.384], [5.518, 9.525, 13.323], [1.574, 8.473, 6.65], [0.241, 3.421, 5.642], [9.214, 2.897, 5.958], [0.556, 6.204, 10.146], [8.537, 1.519, 5.299], [8.112, 7.9, 5.965], [5.745, 7.101, 8.723], [7.882, 7.853, 7.586], [10.353, 6.924, 7.834], [1.465, 3.681, 10.598], [1.179, 1.022, 14.22], [0.163, 7.54, 9.324], [9.438, 10.148, 10.557], [8.473, 5.164, 10.962], [9.494, 4.294, 10.038], [7.291, 6.694, 8.575], [4.309, 4.074, 6.871], [8.779, 9.459, 16.788], [4.416, 7.62, 17.94], [3.362, 9.729, 8.381], [4.557, 2.524, 7.184], [8.149, 4.062, 5.574], [8.451, 0.153, 7.447], [8.473, 1.536, 8.316], [9.571, 8.629, 9.863], [3.771, 0.109, 9.684], [7.405, 5.312, 7.727], [1.481, 8.447, 9.307], [3.285, 7.091, 7.947], [7.002, 2.208, 8.386], [9.685, 7.836, 5.531], [4.197, 9.225, 12.469], [0.549, 2.391, 14.946], [7.938, 6.438, 10.023], [5.408, 5.5, 12.264], [4.253, 3.917, 15.196], [2.783, 0.684, 14.145], [5.841, 3.985, 11.867], [9.105, 1.018, 9.687], [3.522, 1.986, 13.481], [4.376, 4.826, 8.306], [4.744, 2.68, 14.312], [8.834, 5.964, 12.314], [7.797, 0.454, 14.24], [0.567, 4.607, 9.664], [0.984, 4.418, 8.062], [2.767, 1.248, 10.028], [4.283, 9.672, 10.915], [9.368, 2.627, 7.556], [2.899, 9.919, 13.171], [7.318, 6.586, 5.401], [1.026, 5.926, 5.805], [5.529, 4.662, 5.946], [9.727, 0.626, 17.372], [4.429, 5.914, 20.763], [6.916, 0.668, 22.522], [4.429, 9.413, 20.764], [7.236, 9.462, 18.393], [6.959, 5.914, 20.565], [1.712, 5.91, 20.586], [1.454, 6.476, 16.662], [6.915, 4.165, 22.519], [4.117, 0.66, 22.582], [5.782, 0.413, 18.879], [9.356, 7.662, 22.585], [1.671, 4.16, 22.542], [6.916, 7.67, 22.515], [9.686, 2.407, 20.77], [5.509, 2.456, 17.386], [9.972, 7.754, 17.155], [4.774, 0.631, 16.986], [3.874, 9.048, 17.34], [7.802, 4.35, 14.716], [8.19, 7.488, 18.25], [6.958, 9.421, 20.561], [2.968, 5.911, 22.165], [4.969, 6.282, 17.222], [2.136, 9.501, 18.454], [6.864, 5.854, 18.423], [10.803, 0.659, 21.065], [7.619, 2.397, 14.896], [8.209, 9.412, 22.15], [8.025, 4.373, 18.039], [1.713, 9.412, 20.584], [5.726, 4.267, 19.023], [4.952, 3.202, 10.838], [2.968, 2.409, 22.165], [0.758, 9.473, 17.041], [10.8, 4.158, 21.068], [10.973, 7.508, 18.918], [8.209, 5.912, 22.152], [2.968, 9.411, 22.166], [9.685, 9.41, 20.768], [2.784, 4.126, 17.694], [9.5, 6.51, 15.755], [6.96, 2.41, 20.562], [1.766, 2.523, 18.406], [3.081, 7.399, 18.85], [8.37, 0.631, 18.81], [8.208, 2.408, 22.151], [4.116, 7.661, 22.582], [5.547, 4.163, 21.046], [6.902, 9.161, 14.677], [1.784, 5.778, 18.466], [1.713, 2.405, 20.583], [4.431, 2.412, 20.766], [8.228, 6.238, 14.327], [7.113, 2.603, 18.442], [6.253, 9.74, 16.58], [5.546, 7.665, 21.044], [5.548, 0.663, 21.045], [5.946, 3.086, 13.252], [1.672, 7.662, 22.542], [9.355, 4.158, 22.583], [0.591, 4.133, 18.973], [10.802, 7.661, 21.067], [3.041, 0.864, 18.277], [8.254, 1.992, 16.734], [0.567, 0.753, 18.917], [1.672, 0.663, 22.542], [9.358, 0.658, 22.584], [9.588, 2.176, 14.322], [9.686, 5.911, 20.773], [4.115, 4.163, 22.58], [6.651, 7.191, 14.957], [5.72, 7.895, 18.918], [3.239, 3.026, 10.196], [2.6, 5.261, 15.126], [1.257, 3.734, 14.481], [6.173, 1.893, 10.35], [0.624, 2.122, 16.592], [1.672, 4.039, 12.451], [8.659, 8.419, 13.812], [5.614, 1.595, 15.144], [8.34, 7.991, 11.796], [9.639, -0.132, 13.359], [4.634, 4.127, 17.228], [1.126, 1.6, 10.637], [7.355, 4.036, 11.28]]}, "run_times": ["melt and quench of 2 cells with the learned potential PET-MAD, 64 runs (158 atoms): 1,985 to 5,179 s each on 4 vCPUs (AMD EPYC, Intel Xeon).", "r²SCAN relaxation, 127 runs (158 atoms): 90 to 595 s each on 16 vCPUs (AMD EPYC, Intel Xeon).", "HSE06 single point, 4 runs (158 atoms): 403 to 1,016 s each on 16 vCPUs (AMD EPYC, Intel Xeon)."]}